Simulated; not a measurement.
{"formula": "LaFe2Si2", "space_group": "I4/mmm", "property": "optical response and colour of a metal", "method": {"name": "r²SCAN", "program": "dft", "known_error": "In our tests on 21 metals, its reflectance near 633 nm missed the measured one by 4 percentage points in the median, but by 19 to 28 in copper, TiN and AuAl₂, and in an earlier test by 38 in VN."}, "notes": ["The spectrum is that of independent particles, without local fields or spin–orbit coupling. The free electrons' damping isn't calculated, but taken as 0.1 eV. The transitions between bands are smeared by 0.1 eV, and their lifetimes, which would smooth peaks and dips, are left out.", "A reflectance is a flat surface's at normal incidence, and the colour is that of its mirror reflection in daylight. They and ε are means over polarisations. The film is free-standing and has that mean ε, and the sunlight is AM1.5G. The sphere is far smaller than the wavelength, and a value for a range is a mean over photon energy.", "The lowest plasmon is taken as the first energy at which ε₁ rises through zero with an ε₂ under 2, or under 5 if that zero is sharp. The strongest peak of energy loss can lie far higher. Over 8 eV ε₁ often grazes zero, so the plasmon can be many eV wide, and another zero could have counted. Its energy hasn't been tested against measurement.", "The remaining notes are on the crystal's structure and ground state.", "r²SCAN puts the magnetic metals Cr, Fe and Co too low in energy beside many of their compounds, so one that has been made can seem unstable, most of all where that element is among its competing phases.", "r²SCAN can give a metal moments that are too large, or that the real one lacks, and can choose the wrong order."], "caution": "Some of these results are doubtful; see the notes after them.", "structure": {"cell": {"a": 4.116, "c": 10.124}, "sites": [["La", "2a", 0, 0, 0], ["Fe", "4d", 0, 0.5, 0.25], ["Si", "4e", 0, 0, 0.3687]], "relaxed_in": "r²SCAN", "starting_structure": "a calculated one from the Materials Project"}, "values": {"unscreened_plasma_energy_of_free_electrons_eV": 2.79, "polarisation_of_plasmon_and_onset": "along c", "lowest_plasmon_eV": 15.27, "interband_onset_eV": null, "reflectance_percent": {"450 nm": 45, "550 nm": 45, "633 nm": 49, "650 nm": 48}, "permittivity_at_633_nm": {"ε1": 4.6, "ε2": 18}, "interband_ε2": {"0.5 eV": 40, "0.75 eV": 31, "1 eV": 29, "1.25 eV": 22, "1.5 eV": 19, "2 eV": 18, "3 eV": 12, "5 eV": 9.6}, "colour_CIELAB": {"L*": 74, "a*": 0, "b*": 2, "C*": 2}, "sunlight_absorbed_by_an_opaque_piece_percent": 50, "daylight_through_a_10_nm_film_percent": 28, "width_of_hyperbolic_range_eV": null, "absorption_of_a_small_sphere_in_water_um2_per_um3": {"400 to 700 nm": 15, "700 to 1350 nm": 5.7}, "mean_interband_ε2_from_800_to_2500_nm": 28}, "ground_state": {"method": "r²SCAN", "program": "dft", "energy_above_hull_meV_per_atom": 26, "magnetic_order": "antiferromagnetic"}, "notes_on_the_results": {"notes": ["The free electrons' plasma energy is 2.79 eV (2.6 across c and 3.2 along c). The plasmon is given for light polarised along c, where the crystal conducts best. That polarisation's ε₁ first rises through zero at 0.48 eV, but with an ε₂ of 47 that is too damped to count as a plasmon. The lowest zero that is sharp, or has little loss, is the plasmon at 15.27 eV.", "For light polarised along c, the ε₂ of the transitions between bands is already over 1 at 0.3 eV, the lowest energy that is looked at, so no onset is given. A clear window, in which it stays under 1 just above the plasmon, is looked for only where the plasmon lies under 5 eV.", "At 633 nm, depending on the polarisation, the reflectance runs from 43 to 52%, a contrast of 9 points.", "The absorption of a small sphere of it in water has no strong, clear peak between 0.5 and 5 eV, but rises to 43 μm² per μm³ by 5 eV. The sphere's plasmon needs ε₁ near −3.5 and a small ε₂.", "From 5.16 eV to 6.20 eV, ε₁ is negative for one polarisation and positive for another, and that is the widest of several such stretches. But to count as hyperbolic it has to be larger in size than ε₂ in both, and no such range is 0.05 eV wide. Within that stretch it comes nearest at 5.86 eV, where ε is 0.88 + 9.4i across c and −0.79 + 8.7i along c.", "These are the figures of the magnetic order that is given, and can change much with that order. The plasma energy and colour can be far off if the moments are false. Its magnetic order, with its orbitals, has less symmetry than the structure, and so adds to any difference between polarisations. Domains, or warmth, would average that part out. r²SCAN misplaces the f levels of La, so the transitions from or to them are unreliable.", "The order of its spins splits polarisations that the structure makes alike, so its contrast between polarisations and any hyperbolic range may owe something to that order, and aren't given as values.", "The remaining notes are on the crystal's structure and ground state.", "In its magnetic order, a distortion strains the crystal by up to 1.6%, which is averaged out in the structure that is given."]}, "run_times": {"this_property": ["r²SCAN single point with independent-particle optics (10 atoms, 560 k-points, 95 empty bands, spin-polarised): 15 min on 16 vCPUs (AMD EPYC)."]}}